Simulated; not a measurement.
{"formula": "C30H20Cu4N2O16", "space_group": "P-1", "property": "effective masses", "method": {"name": "r²SCAN+rVV10 without spin–orbit coupling or phonons, as the bare bands' conductivity masses, averaged over each edge's carriers at 300 K", "program": "The DFT code and BoltzTraP2 26.3.1"}, "notes": ["A carrier's mass is the harmonic mean over directions.", "The distance to the next band is the least at one k-point, among the states within 0.1 eV of the edge.", "The moments are held in their order, which a real crystal may have lost at 300 K. Another order, even of nearly the same energy, can halve or double a heavy mass.", "Values are capped at 50 mₑ. A heavier mass is only rough, and the interpolation's noise can make it far too light.", "The remaining notes are on the crystal's structure and ground state.", "r²SCAN binds monovalent Cu in oxides too weakly against divalent Cu and the metal, by about 0.1 eV for each Cu atom in our test against measurement. So it makes Cu₂O unstable against CuO and Cu, though the real one is stable.", "Without a U, the gap in r²SCAN+rVV10 of a compound with moments on an open d shell can be several times too narrow.", "r²SCAN+rVV10 can choose the wrong magnetic order, or give one to a crystal that really has none."], "caution": "Some of these results are doubtful; see the notes after them.", "structure": {"cell": {"a": 8.124, "b": 9.942, "c": 10.772, "alpha": 63.18, "beta": 72.64, "gamma": 76.49}, "sites": [["N", "2i", 0.1788, 0.3154, 0.2667], ["H", "2i", 0.0088, 0.1561, 0.398], ["H", "2i", 0.0632, 0.1178, 0.8893], ["H", "2i", 0.1213, 0.1402, 0.7108], ["H", "2i", 0.127, 0.7219, 0.4357], ["H", "2i", 0.2175, 0.624, 0.3004], ["H", "2i", 0.2417, 0.6418, 0.967], ["H", "2i", 0.2691, 0.0389, 0.5735], ["H", "2i", 0.3343, 0.4862, 0.1469], ["H", "2i", 0.381, 0.9006, 0.9397], ["H", "2i", 0.4583, 0.6013, 0.5677], ["Cu", "2i", 0.32, 0.1941, 0.156], ["Cu", "2i", 0.4967, 0.8651, 0.1421], ["C", "2i", 0.0248, 0.67, 0.5265], ["C", "2i", 0.0354, 0.4623, 0.4506], ["C", "2i", 0.0504, 0.2602, 0.3809], ["C", "2i", 0.0741, 0.0609, 0.8205], ["C", "2i", 0.1046, 0.9789, 0.162], ["C", "2i", 0.1662, 0.5202, 0.3293], ["C", "2i", 0.2327, 0.4445, 0.2413], ["C", "2i", 0.2528, 0.8494, 0.7805], ["C", "2i", 0.2807, 0.6927, 0.852], ["C", "2i", 0.2923, 0.9174, 0.6325], ["C", "2i", 0.3538, 0.6027, 0.7764], ["C", "2i", 0.3673, 0.8269, 0.5569], ["C", "2i", 0.3832, 0.4342, 0.8589], ["C", "2i", 0.4002, 0.67, 0.6276], ["C", "2i", 0.4037, 0.9025, 0.3975], ["O", "2i", 0.1244, 0.1161, 0.1127], ["O", "2i", 0.1947, 0.9283, 0.8647], ["O", "2i", 0.2171, 0.866, 0.1983], ["O", "2i", 0.316, 0.0292, 0.3457], ["O", "2i", 0.3481, 0.3886, 0.9929], ["O", "2i", 0.4427, 0.3537, 0.7891], ["O", "2i", 0.5147, 0.8338, 0.329], ["O", "2i", 0.4953, 0.9118, 0.944]], "relaxed_in": "r²SCAN+rVV10", "starting_structure": "a measured one from the Crystallography Open Database"}, "values": {"electron_mass_mₑ": "over 50", "electron_masses_by_direction_mₑ": {"at 8° from [01−1]": "over 50", "at 11° from [1−1−1]": "over 50", "at 3° from a": "over 50"}, "electron_density_of_states_mass_mₑ": 18, "effective_density_of_conduction_states_at_300_K_per_cm3": 1.9e+21, "distance_to_the_next_conduction_band_of_its_spin_eV": 0.01, "hole_mass_mₑ": "over 50", "hole_masses_by_direction_mₑ": {"at 11° from the normal to the bc plane": 40, "at 20° from the normal to the ac plane": "over 50", "at 13° from [011]": "over 50"}, "hole_density_of_states_mass_mₑ": 9.5, "effective_density_of_valence_states_at_300_K_per_cm3": 7.3e+20, "distance_to_the_next_valence_band_of_its_spin_eV": 0.0}, "ground_state": {"method": "r²SCAN+rVV10", "program": "dft", "energy_above_hull_meV_per_atom": 224, "magnetic_order": "antiferromagnetic"}, "notes_on_the_results": {"notes": ["Electrons: 220 mₑ at 8° from [01−1], 280 at 11° from [1−1−1] and 1100 at 3° from a, with a harmonic mean of 330. Their density-of-states mass, with all bands and valleys, is 18.0 mₑ. At the edge's own wavevector, the next band of its spin lies 0.02 eV higher. Among the states within 0.1 eV of the edge, that vertical distance falls to about 0.01 eV.", "Holes: 39.5 mₑ at 11° from the normal to the bc plane, 52 at 20° from the normal to the ac plane and 70 at 13° from [011], with a harmonic mean of 51. Their density-of-states mass, with all bands and valleys, is 9.50 mₑ. At the edge's own wavevector, the next band of its spin lies 0.06 eV lower. Among the states within 0.1 eV of the edge, that vertical distance falls to zero.", "The gap of these bands, 1.45 eV, is well under HSE06's, 3.42, but HSE06 can overstate the gaps of such compounds, so either may be the nearer.", "The magnetic cell is twice as large as the crystal's primitive cell. That folds the bands, so the next band can be the same one, brought from another wavevector.", "The interpolation failed our checks on a uniform k-mesh of 48 points, so these masses are from one of 120, with any finer points near the band edges."], "on_the_method": {"known_error": "We have no test on magnets or on bands as narrow as its electrons' and holes', whose masses depend strongly on the functional, and whose real carriers often hop as small polarons."}}, "run_times": {"this_property": ["r²SCAN+rVV10 single point with band energies, 12 runs (144 atoms, 32 k-points, spin-polarised): from 3.1 min (bands at 26 k-points) to 12 min (bands at 160 k-points) on 16 vCPUs (AMD EPYC), summing to 96 min.", "BoltzTraP2, band interpolation and Boltzmann transport, 2 runs (144 atoms, 22 bands): 4 s (147 irreducible k-points) and 5 s (26 irreducible k-points) on 4 vCPUs (AMD EPYC).", "Together these used 25 vCPU-hours."]}}